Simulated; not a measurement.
{"formula": "Mn2Cu2Al3", "space_group": "Cmmm", "property": "magnetocrystalline anisotropy and orbital moments", "method": {"name": "r²SCAN with spin–orbit coupling, in the projected form, by second variation, summed by tetrahedra", "program": "dft", "known_error": "On 20 ferromagnetic metals in our tests, given their measured structures and orders, it had the measured easy direction for 16 and the anisotropy constant within a factor of two for 10, but another order can reverse its sign. r²SCAN has no unique form for spins that can tilt. On 60 random magnets with small cells, in the DFT code but with smearing, older PAW data and coarser k-meshes, the spin–orbit part in its multicollinear form, which we trust less, differed from the projected form's by a median of 21%, and had the other sign for 6. In the projected form, second variation came within 10% of self-consistent runs for 56 of the 58 of those that had both."}, "notes": ["The anisotropy is for 0 K, and includes the dipolar energy. We haven't tested the orbital moments against measurements.", "The remaining notes are on the crystal's structure and ground state.", "r²SCAN can give a metal moments that are too large, or that the real one lacks, and can choose the wrong order."], "values": {"anisotropy_constant_MJ_per_m3": 0.069, "anisotropy_energy_meV_per_magnetic_atom": 0.021, "easy_axis": "c", "hard_axis": "[140]", "direction_is_clear_of_the_k_point_error": true, "orbital_moments_μB": {"spins along c": {"Mn": 0.009}, "spins along [1 −0.01 0]": {"Mn": 0.014}}}, "structure": {"cell": {"a": 3.848, "b": 18.226, "c": 2.7}, "sites": [["Mn", "4i", 0, 0.0726, 0], ["Cu", "4i", 0, 0.2109, 0], ["Al", "2c", 0.5, 0, 0.5], ["Al", "4j", 0, 0.3443, 0.5]], "relaxed_in": "r²SCAN", "starting_structure": "a calculated one from the Alexandria database"}, "ground_state": {"method": "r²SCAN", "program": "dft", "energy_above_hull_meV_per_atom": 53, "magnetic_order": "antiferromagnetic"}, "notes_on_the_results": {"notes": ["In the calculated order, spins are parallel out to 3.78 Å, and opposed in all of the Mn–Mn pairs at 3.85 Å and in all at 4.67 Å. The real crystal's pattern can be another.", "Spin–orbit coupling is added to the collinear state by second variation. In r²SCAN the spin moments within atomic spheres are Mn ±3.25 μB.", "The easiest direction is c. Spins along [1 −0.01 0] cost 0.0205 meV per magnetic atom more, and along [140], the hardest, 0.0745. The barrier between the first two is K = 0.069 MJ/m³, to within about 0.007 from the k-points and how they are summed. The order has less symmetry than the crystal, and this is for the domain whose spins are reversed by the shortest step along [1 −1 0] and kept by that along [110].", "In meV per magnetic atom, the energy along [1 −0.01 0] less that along c is made of −0.137 from spin–orbit coupling in second variation with smearing, −0.001 from removing the smearing and +0.159 from the dipolar fields between the atoms (without a sample's shape). Half the change in each element's spin–orbit energy is Mn −0.153, Cu +0.017, Al +0.000. That splits what two elements cause together equally between them, and would add up to the first part if second order were exact.", "Orbital moments are means over a site's atoms, projected on orthogonalised (Löwdin) atomic orbitals, in second variation, and positive where parallel to the atom's spin.", "The dipolar part is summed over the spin density of the run without spin–orbit coupling. It leaves out each atom's field on itself, taking an atom to be all the points that lie nearest to it. With touching spheres as the atoms, it would be +0.156 meV per magnetic atom, in place of +0.159.", "In its projected form, r²SCAN sees the spin density only along the direction that is being tested, so a tilt of the spins away from that direction has no exchange field.", "The finest k-mesh has 1,600 points. The directions' energies are summed on it by tetrahedra, which have no smearing but converge more slowly with the k-mesh. The density, the spin and orbital moments and the elements' shares have a Gaussian smearing of 0.1 eV. The PAW data and the cutoff, of 528 eV, are the defaults of the DFT code."]}, "run_times": {"this_property": ["r²SCAN single point (14 atoms, 200 k-points, spin-polarised): 14 s on 8 vCPUs (Intel Xeon).", "NumPy and SciPy, dipolar sum over the spin density: 4 s on 8 vCPUs (Intel Xeon).", "r²SCAN single point with force-theorem magnetic anisotropy, continued from the converged state (14 atoms, 200 k-points, 1,600-point k-mesh for the non-self-consistent bands, spin-polarised): 3.6 min on 8 vCPUs (Intel Xeon).", "Together these used 31 vCPU-minutes."]}}